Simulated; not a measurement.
{"property": "capture of carriers at a defect's level", "host": "zinc-blende BAs", "formula": "BAs", "space_group": "F-43m", "defect": "Cr on a site of B", "symbol": "Cr_B", "level": "(+1/0)", "series": ["Capture at the levels of Cr_B in zinc-blende BAs", "Capture at the (+1/0) level of Cr_B in zinc-blende BAs, alone and with a neighbouring defect", "Capture at the (+1/0) level of defects on a site of B in zinc-blende BAs", "Capture at the (+1/0) level of Cr on a cation's site, in several hosts"], "method": "Every value is calculated by DFT, and not measured, in our plane-wave PAW DFT code. Each is under its method's name: the screened hybrid HSE06; DD-r²SCAN, which is r²SCAN with a share of 1/ε∞ = 0.107 of unscreened exact exchange; the middle-range hybrid HISS; or plain r²SCAN, whose gap is too narrow. The cell has 216 sites, on r²SCAN's lattice, with a shifted 2×2×2 k-mesh and smooth cutoffs centred on 390 eV (HSE06 and HISS) and 480 eV (DD-r²SCAN and r²SCAN). The defect's runs and the band edges take large frozen cores for As. Each charge's start came from a search of many sites, shapes and spins in r²SCAN and HSE06. HSE06 relaxed those starts. To find two states that a downhill path joins, one charge's structure is then given the other charge and relaxed. Each method relaxed both states at those spins, and followed each along the line through the minima, with closed shells kept unpolarised. Lower electronic states were searched for at both minima's structures, and not at the other points. The points take a looser SCF tolerance than the default, which moved a test's energy by under 0.2 meV. Where the carrier leaves its orbital on the defect, the difference of the two curves is extended as a straight line. Levels have Kumagai and Oba's correction (Phys. Rev. B 89, 195205), and count from that method's own band edges. The ions beyond the cell are added, as a second vibration that a point charge displaces, to the relaxation energies, Huang–Rhys factors, light, barriers and cross-sections. Cross-sections follow Alkauskas, Yan and Van de Walle (Phys. Rev. B 90, 075202), on each method's anharmonic curves. All take HSE06's electron–phonon coupling with the bands within 26 meV of the edge, uncorrected for the cell's charge, and a point charge's Sommerfeld factor at HSE06's harmonic mean mass. That analysis is by our own code. There is no spin–orbit coupling, dispersion term, vibrational entropy or narrowing of the gap by vibrations.", "lab_check": {"result": "This kind missed most of the marks that were set before it was compared with measurements. Only its levels passed. The figures are HSE06's, mostly for Si, Ge and GaN, and no gate oxide or silicon nitride was checked.", "levels": "Passed in HSE06 and DD-r²SCAN, and missed in the other two. 55 of 57 were found, and missed by 0.13 eV on average (10% of the gap), and by up to 0.67. DD-r²SCAN's missed by 0.13, HISS's by 0.18 and r²SCAN's by 0.28. Differences within a host missed by 0.14 eV, which is 90% of their mean size, though those over 0.2 eV had the right sign in 93% of pairs. The only three in oxides (Ga₂O₃ and ZnO) were all about 0.4 eV too shallow (34 to 71% of their depth). HSE06's gaps of GaN and AlN are 8% too narrow, and the other hybrids' 5 to 16% too wide. Oxides' gaps may be further off.", "relaxation_energies": "Missed. 20 were too large by 0.17 eV on average (53% of the measured mean), as an offset and not a factor, and the other hybrids' were larger still. In GaN about 0.07 eV of that comes from how the measured ones are defined. Changes within a host were good to 28%, and those over 0.1 eV had the right sign in 96% of pairs. Ten phonon energies were 37% too low, largely as they leave out the ions beyond the cell.", "light": "Missed. All 16 energies were too low, by 0.45 eV on average (17%; DD-r²SCAN's missed by 12% and HISS's by 11%) and by up to 1.3 in ZnO, though changes over 0.2 eV within a host all had the right sign. Ten widths in GaN were within 11% on average, but their order was unreliable.", "cross_sections": "Missed badly. 30 of 44 got a value. The 16 that release under three times their relaxation energy were off by a median factor of 10, and by up to 10⁵. The other 14 were off by a median factor of about 6,000, and by up to 10¹⁰ or more, nearly all too low, as were all 7 at attractive centres.", "barriers": "Missed. The cross-sections' own had a value for only 11, which missed by 0.02 eV on average, or as much as their size. Of the 16 classical barriers on the curves, 8 were under 0.1 eV, and the rest were 0.12 to 2.3 eV. So a high barrier or a small cross-section here doesn't show that the real capture is slow."}, "known_error": "A random sample, of 69 levels of 25 defects, was repeated in HSE06 in a cell about twice as large, at one k-point. In gaps over 2 eV the levels moved by 0.3% of the gap on average, the relaxation energies by 1.5% of their mean and the barriers by 5% of theirs. In narrower gaps those were 1.3%, 7% and 27%, the last mostly in a few cases. Cross-sections typically moved under twofold, but at worst by over 10⁵ (in Ge). By the later, fuller set of those repeats, about one in nine distances between the minima, and one in seven Huang–Rhys factors, moved by 10% or more. Searching 26 crossings in all coordinates changed their barriers by about 20% of their mean, and lowered 5 by over 0.1 eV. In a small cell, VASP's HSE06 repeated 172 sums of the two relaxation energies to 0.3% of their mean in the wider gaps, and to 0.5% in the narrower. In one more it ended in another electronic state, and was 55% higher. A barrier that rests on an extended curve is rough. Searching 47 defects again, with three times the random moves, found a state that was over 0.1 eV lower at 5 of their 154 stable charges (3%), all in oxides.", "definitions": "Q is the mass-weighted distance along the straight line from the higher charge's minimum (x = 0) to the lower's (x = 1). A charge's relaxation energy is its energy at the other's structure above its own minimum. Its phonon energy is from the cell's curvature along Q about that minimum, and its Huang–Rhys factor counts the phonons in its relaxation. A barrier on the curves is the least classical energy at which the two states meet, with the carrier at its band's edge. Tunnelling or a crossing off the line can make a real activation energy far lower, and a repulsive centre's field adds to it. Marcus's is (released − λ)²/4λ, for the mean relaxation energy λ, where the two are within twofold. A capture is inverted if it releases more than the final charge's relaxation energy. Light's energies are vertical ones, between the level and that band's edge. They're given where they lie in the gap and both charges keep the carrier on the defect, and don't show that it glows. A width is at half height, for a Gaussian. It takes one vibration along the line for all those in the cell, and so is narrower than they would give wherever soft and stiff ones both take part. A cross-section is for direct capture by many phonons alone, into one final structure, and is the coefficient over √(3kT/m), with the density-of-states mass. It leaves out capture through excited or hydrogen-like states, other vibrations, Auger capture and light, so a real one can be far larger. The carrier is taken to be in its band, though many oxides trap holes by themselves. A host's atom between the sites, with an empty site beside it, has sometimes just swung aside by about 1 Å, with its bonds whole. A small v is a vacancy.", "notes_with_values_in_HSE06_unless_they_name_another_method": ["Some of these results are doubtful; see the notes after them."], "band_gap_eV": {"HSE06": 1.82, "DD-r²SCAN": 1.88, "HISS": 2.15, "r²SCAN": 1.38}, "level_above_valence_band_eV": {"HSE06": 0.3, "DD-r²SCAN": 0.38, "HISS": 0.31, "r²SCAN": 0.3}, "distance_between_the_minima_u½Å": {"HSE06": 2.77, "DD-r²SCAN": 2.66, "HISS": 2.64, "r²SCAN": 2.56}, "longest_move_of_an_atom_Å": {"HSE06": 0.2, "DD-r²SCAN": 0.2, "HISS": 0.19, "r²SCAN": 0.19}, "states": [{"charge": 1, "net_spin_μB": 2, "structure_in_HSE06": "One Cr lies on a 4-fold site of B, with 4 As at 2.32 Å.", "relaxation_energy_eV": {"HSE06": 0.2, "DD-r²SCAN": 0.2, "HISS": 0.2, "r²SCAN": 0.19}, "phonon_energy_meV": {"HSE06": 15, "DD-r²SCAN": 16, "HISS": 16, "r²SCAN": 16}, "Huang_Rhys_factor": {"HSE06": 13.0, "DD-r²SCAN": 13.0, "HISS": 12.0, "r²SCAN": 12.0}}, {"charge": 0, "net_spin_μB": 3, "structure_in_HSE06": "One Cr lies on a 4-fold site of B, with 4 As at 2.30 to 2.35 Å.", "relaxation_energy_eV": {"HSE06": 0.2, "DD-r²SCAN": 0.19, "HISS": 0.2, "r²SCAN": 0.17}, "phonon_energy_meV": {"HSE06": 15, "DD-r²SCAN": 16, "HISS": 16, "r²SCAN": 16}, "Huang_Rhys_factor": {"HSE06": 13.0, "DD-r²SCAN": 12.0, "HISS": 12.0, "r²SCAN": 11.0}}], "electron_capture": {"reaction": "Cr_B(+1) + e⁻ → Cr_B(0)", "centre": "attractive", "energy_released_eV": {"HSE06": 1.53, "DD-r²SCAN": 1.5, "HISS": 1.84, "r²SCAN": 1.08}, "barrier_rests_on_an_extended_curve_in": "HSE06, DD-r²SCAN, HISS and r²SCAN", "barrier_on_the_curves_eV": {"HSE06": "over 2.5", "DD-r²SCAN": "over 2.5", "HISS": "over 2.5", "r²SCAN": 1.4}, "Marcus's_barrier_eV": {"HSE06": 2.25, "DD-r²SCAN": 2.18, "HISS": "over 2.5", "r²SCAN": 1.1}, "emitted_light_eV": {"HSE06": 1.33, "DD-r²SCAN": 1.31, "HISS": 1.64, "r²SCAN": 0.9}, "its_width_at_0_K_eV": {"HSE06": 0.12, "DD-r²SCAN": 0.12, "HISS": 0.12}, "absorbed_light_that_frees_the_carrier_eV": {"HSE06": 1.72, "DD-r²SCAN": 1.7, "HISS": 2.03, "r²SCAN": 1.27}, "doubts_on_the_cross_section": "In HSE06 the capture releases over three times its relaxation energy, where one vibration gives far too little, and other routes usually take over. An attractive centre often captures much faster through its hydrogen-like states.", "direct_multiphonon_cross_section_at_300_K_cm²": {"HSE06": "under 1e-24", "DD-r²SCAN": "under 1e-24", "HISS": "under 1e-24", "r²SCAN": "under 1e-24"}, "in_HSE06": {"coupling_eV_per_u½Å": 0.0063, "coupling_taken_at": "Cr_B(0)", "Sommerfeld_factor_at_300_K": 9.2}}, "hole_capture": {"reaction": "Cr_B(0) + h⁺ → Cr_B(+1)", "centre": "neutral", "energy_released_eV": {"HSE06": 0.3, "DD-r²SCAN": 0.38, "HISS": 0.31, "r²SCAN": 0.3}, "barrier_rests_on_an_extended_curve_in": "HSE06, DD-r²SCAN, HISS and r²SCAN", "barrier_on_the_curves_eV": {"HSE06": 0.02, "DD-r²SCAN": 0.05, "HISS": 0.02, "r²SCAN": 0.02}, "Marcus's_barrier_eV": {"HSE06": 0.01, "DD-r²SCAN": 0.04, "HISS": 0.02, "r²SCAN": 0.02}, "emitted_light_eV": {"HSE06": 0.1, "DD-r²SCAN": 0.18, "HISS": 0.12, "r²SCAN": 0.11}, "its_width_at_0_K_eV": {"DD-r²SCAN": 0.13}, "absorbed_light_that_frees_the_carrier_eV": {"HSE06": 0.49, "DD-r²SCAN": 0.57, "HISS": 0.51, "r²SCAN": 0.47}, "doubts_on_the_cross_section": "The coupling is that of one of several orbitals of nearly the same energy, so the carrier's own may differ.", "direct_multiphonon_cross_section_at_300_K_cm²": {"HSE06": 1.8e-14, "DD-r²SCAN": 6.6e-15, "HISS": 1.4e-14, "r²SCAN": 1.5e-14}, "its_range_among_the_hybrids_in_decades": 0.4, "in_HSE06": {"coupling_eV_per_u½Å": 0.02, "coupling_taken_at": "Cr_B(+1)", "Sommerfeld_factor_at_300_K": 1.0, "coefficient_at_300_K_cm³_per_s": 3.1e-07, "cross_section_cm²": {"150 K": 2e-14, "450 K": 1.5e-14}, "its_activation_energy_near_300_K_eV": -0.01}}, "agreement_between_methods": {"the_level_lies": {"in the gap's lower half": "HSE06, DD-r²SCAN, HISS and r²SCAN"}, "the_lower_barrier_on_the_curves_is": {"the hole's": "HSE06, DD-r²SCAN, HISS and r²SCAN"}, "the_electron's_capture_is": {"inverted": "HSE06, DD-r²SCAN, HISS and r²SCAN"}, "the_hole's_capture_is": {"inverted": "HSE06, DD-r²SCAN, HISS and r²SCAN"}, "range_of_λ_among_the_hybrids_as_percent_of_its_mean": 0}, "atoms_in_HSE06": {"orbital_that_takes_the_carrier": "By Löwdin's projections at x = 0.5 and one k-point, which can make like atoms differ, it has 27% on Cr1 (mostly d), 18% on As1 (mostly p) and 18% on As2 (mostly p), and 7% on the half of the atoms that is furthest from the defect.", "bonds_and_near_distances_that_change_most_Å_from_+1_to_0": ["B2–As2 2.055 → 2.013", "B1–As1 2.055 → 2.013", "As5–B1 2.066 → 2.031", "As6–B2 2.066 → 2.031", "As3–Cr1 2.321 → 2.346", "As4–Cr1 2.321 → 2.346"], "columns": "atom | place at x = 0, in Å from the defect's middle | move to x = 1, in Å | moments at x = 0 and 1, in μB", "nearest_atoms": ["Cr1 | 0.00 0.00 0.00 | 0.00 0.00 0.20 | 2.82 3.02", "As1 | 1.34 1.34 1.34 | 0.09 0.09 -0.04 | -0.09 0.02", "As2 | -1.34 -1.34 1.34 | -0.09 -0.09 -0.04 | -0.09 0.02", "As3 | -1.34 1.34 -1.34 | 0.06 -0.06 0.05 | -0.09 -0.03", "As4 | 1.34 -1.34 -1.34 | -0.06 0.06 0.05 | -0.09 -0.03", "B1 | 2.44 2.44 -0.01 | 0.07 0.07 0.00 | 0.00 0.01", "B2 | -2.44 -2.44 -0.01 | -0.07 -0.07 0.00 | 0.00 0.01", "As5 | 3.62 3.62 1.20 | 0.04 0.04 -0.01 | -0.01 0.01", "As6 | -3.62 -3.62 1.20 | -0.04 -0.04 -0.01 | -0.01 0.01"]}, "curves_in_HSE06": {"columns": "x | Q in u½Å | the cell's energy in eV above its own minimum, of Cr_B(+1) | of Cr_B(0). Brackets mark a point that the curve leaves out, as one charge's electrons are changing their state there or before it, and a dash one that wasn't obtained.", "points": ["-3.21 | -8.87 | 2.578 | –", "-2.39 | -6.61 | 1.405 | –", "-1.63 | -4.51 | 0.625 | –", "-0.83 | -2.30 | 0.152 | (0.222)", "0.00 | 0.00 | 0.000 | 0.194", "0.25 | 0.69 | 0.013 | 0.112", "0.50 | 1.38 | 0.050 | 0.051", "0.75 | 2.08 | 0.112 | 0.013", "1.00 | 2.77 | 0.196 | 0.000", "1.82 | 5.05 | (0.614) | 0.160", "2.57 | 7.12 | (1.173) | 0.625", "3.30 | 9.14 | (1.981) | 1.423", "4.03 | 11.15 | – | 2.626"]}, "host_crystal": {"primitive_cell_Å": ["2.3922 -2.3922 0.0000", "-2.3922 0.0000 -2.3922", "2.3922 2.3922 0.0000"], "supercell_matrix": [[-3, 0, 3], [-3, 0, -3], [-3, -6, -3]], "nearest_image_Å": 14.4, "means_over_directions_in_r²SCAN": {"optical_permittivity": 9.33, "static_permittivity": 9.39, "mean_longitudinal_optical_phonon_meV": 87}, "masses_of_one_band_and_valley_in_HSE06": {"electron": {"density_of_states": 0.35, "harmonic_mean": 0.28}, "hole": {"density_of_states": 0.47, "harmonic_mean": 0.22}}}, "notes_on_the_results": {"notes_with_values_in_HSE06_unless_they_name_another_method": ["Cr_B(+1) has opposed moments, and may be a broken-symmetry stand-in for its true spin state.", "In r²SCAN the carrier changes its orbital on the defect between the minima. The curves keep to one orbital, so barriers beyond that change are less sure."]}, "run_times": ["HSE06 relaxation and search for lower electronic states in our DFT code, 3 runs (216 atoms): 44 to 79 s each on one H100.", "HSE06 in our DFT code: both charges' relaxations, the points of both curves, and the searches for lower electronic states (216 atoms): 580 s on one H100.", "HSE06 relaxation of the perfect supercell, and band edges in the primitive cell, in our DFT code (216 atoms): 15 s on one H100.", "HSE06 electron–phonon couplings with the band edges in our DFT code (216 atoms): 306 s on one H100.", "DD-r²SCAN in our DFT code: both charges' relaxations, the points of both curves, and the searches for lower electronic states (216 atoms): 848 s on one H100.", "DD-r²SCAN relaxation of the perfect supercell, and band edges in the primitive cell, in our DFT code (216 atoms): 16 s on one H100.", "HISS in our DFT code: both charges' relaxations, the points of both curves, and the searches for lower electronic states (216 atoms): 642 s on one H100.", "HISS relaxation of the perfect supercell, and band edges in the primitive cell, in our DFT code (216 atoms): 24 s on one H100.", "r²SCAN in our DFT code: both charges' relaxations, the points of both curves, and the searches for lower electronic states (216 atoms): 3,648 s on 32 vCPUs (AMD EPYC 9755).", "r²SCAN relaxation of the perfect supercell, and band edges in the primitive cell, in our DFT code (216 atoms): 63 s on 32 vCPUs (AMD EPYC 9755)."]}